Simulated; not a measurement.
{"formula": "K3Cu2Cl6", "space_group": "Immm", "property": "altermagnetism and spin splitting", "method": {"name": "r²SCAN+U+rVV10 (U = 3 eV on Cu)", "program": "dft", "known_error": "Its classing of a given order agreed with a second analysis for all 137 antiferromagnets in our tests, so it is as sure as the calculated order and structure."}, "notes": ["These values belong to the calculated collinear order, which may well not be the real one, and another order would have others.", "In the calculated order, spins are opposed in all of the Cu–Cu pairs at 4.62 Å and in none at 4.71 Å. The real crystal's pattern can be another.", "The remaining notes are on the crystal's structure and ground state.", "r²SCAN+U+rVV10 can choose the wrong magnetic order, or give one to a crystal that really has none."], "caution": "The crystal's structure or ground state is in some doubt; see the notes after the results.", "structure": {"cell": {"a": 4.623, "b": 4.705, "c": 24.986}, "sites": [["K", "2a", 0, 0, 0], ["K", "4i", 0, 0, 0.1794], ["Cu", "4i", 0, 0, 0.3982], ["Cl", "4i", 0, 0, 0.3029], ["Cl", "4j", 0.5, 0, 0.0853], ["Cl", "4j", 0.5, 0, 0.4189]], "relaxed_in": "r²SCAN+U+rVV10 (U = 3 eV on Cu)", "starting_structure": "a calculated one from the Alexandria database"}, "values": {"is_altermagnet": false, "largest_spin_moment_within_a_sphere_μB": 0.24}, "ground_state": {"method": "r²SCAN+U+rVV10", "program": "dft", "energy_above_hull_meV_per_atom": 17, "magnetic_order": "antiferromagnetic"}, "notes_on_the_results": {"notes": ["It isn't an altermagnet, since a translation takes one spin's atoms to the other's, which makes the two spins' bands the same at every k-point. None of the orders that were searched is one.", "The remaining notes are on the crystal's structure and ground state.", "The crystal's relaxation began in space group C2/m with 11 atoms in the primitive cell, and ended within 0.03 Å of the higher symmetry of space group Immm.", "The crystal comes out as a metal with its U, which suits insulators: a U favours moments, and an order of charges or orbitals that would open a gap can be missed."]}}